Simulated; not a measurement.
{"formula": "NaYbS2", "space_group": "R-3m", "property": "magnetic ground state among collinear orders", "method": {"name": "r²SCAN", "program": "dft", "known_error": "On compounds of Ce, Yb and the actinides in our tests, it told rightly whether a magnet has a net moment or is an antiferromagnet in 29 of 41, and gave moments to 30 of 43 that have no magnetic order."}, "notes": ["The moments are spins alone, and a site's is that within a sphere whose radius is about 0.4 of its atom's shortest bond.", "The values with spin–orbit coupling rest on a further run, with no atom moved and the spins started along c. All the others leave it out.", "r²SCAN binds trivalent Yb too weakly, by about 0.6 eV for each Yb atom beyond its usual error, and divalent YbCl₂ by 0.4, in our tests against measurement. It also puts Yb's filled 4f levels too high, which narrows the gap of a compound of divalent Yb or closes it.", "r²SCAN can give a metal moments that are too large, or that the real one lacks, and can choose the wrong order."], "caution": "Some of these results are doubtful; see the notes after them.", "values": {"magnetic_order": "antiferromagnetic", "kind_of_order_is_decided_in_this_method": true, "net_moment_μB_per_formula_unit": 0.0, "site_moments_μB": {"Yb": [0.76, -0.76]}, "with_spin_orbit": {"sizes_of_spin_moments_μB": {"Yb": 0.69}}, "without_it_on_the_same_k_points": {"sizes_of_spin_moments_μB": {"Yb": 0.76}}, "list_of_orders": [{"order": "the ground state's order (spins opposed in 2/3 of the Yb–Yb pairs at 3.94 Å, 1/3 at 6.83 Å and 1/3 at 6.92 Å)", "energy_meV_per_magnetic_atom": -8.3}, {"order": "spins opposed in 2/3 of the Yb–Yb pairs at 3.94 Å, 2/3 at 6.83 Å and 1/3 at 6.92 Å", "energy_meV_per_magnetic_atom": -8.1}, {"order": "spins opposed in 2/3 of the Yb–Yb pairs at 3.94 Å, 1/3 at 6.83 Å and 2/3 at 6.92 Å", "energy_meV_per_magnetic_atom": -8.1}, {"order": "spins opposed in 2/3 of the Yb–Yb pairs at 3.94 Å, 2/3 at 6.83 Å and 2/3 at 6.92 Å", "energy_meV_per_magnetic_atom": -7.7}, {"order": "parallel spins", "energy_meV_per_magnetic_atom": 0}]}, "measured": ["Measurements find no magnetic order, down to 0.05 K, by muon spin relaxation, on a powder (Sarkar et al., arXiv:1911.08036, 2019).", "Measured: saturation moment per atom 0.4 μB (in a saturating field, in the basal plane, high-field magnetization)."], "structure": {"cell": {"a": 3.95, "c": 19.53}, "sites": [["Na", "3a", 0, 0, 0], ["Yb", "3b", 0, 0, 0.5], ["S", "6c", 0, 0, 0.2415]], "relaxed_in": "r²SCAN", "starting_structure": "a measured one from the Crystallography Open Database"}, "ground_state": {"method": "r²SCAN", "program": "dft", "energy_above_hull_meV_per_atom": 0}, "notes_on_the_results": {"notes": ["By their coarse meshes of k-points, the list's energies can be several meV off.", "Learned potentials relaxed some other structures of this formula and put them higher, and DFT didn't calculate them, so one may still be lower.", "Spins are opposed in 2/3 of the Yb–Yb pairs at 3.95 Å. The spins form (110) layers 2.0 Å apart, two up and two down.", "This is the lowest state found from 11 collinear starts. The list's distances and energies, per Yb, are from rougher runs with fewer k-points, on the structure relaxed from parallel spins. With the two compared states relaxed and with the full k-points, this state lies 8.4 meV per Yb below parallel spins. The list leaves out further states, from −1.2 up.", "With an open 4f shell on Yb, the crystal may really have a gap: in our tests r²SCAN left none in NaYbS₂, to which HSE06 gave 2.2 eV."]}}